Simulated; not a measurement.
{"capacitor": "A film of polar (Pca2₁) Hf₀.₅Zr₀.₅O₂ (111), 6 cation planes thick, at the polar bulk's lattice, between Ru(0001) electrodes, with Nb in place of the metal of the electrode's first plane at the top face", "model": "It's a periodic stack at 0 K, which starts as one domain with abrupt, coherent interfaces, though the search may move their outermost anions. One slab of the electrode joins the film's top to the next image's bottom, which shorts the capacitor. The cell's area is 45.3 Å², each plane has 4 of the film's cations, and the electrodes are strained onto it. The alloy is one ordered arrangement, with the same composition in every layer, so its gap can differ from a random alloy's. Unless a change is named, the film starts stoichiometric, with each face ending in a whole plane of O, one for each outermost cation. Its polar axis is at about 55° to its normal. Polarisation is counted from the cubic fluorite's, with every O kept between its two planes of cations.", "method": "Plane-wave PAW DFT in VASP 6.6.1 at 520 eV, with 4 irreducible k-points, Gaussian smearing of 0.15 eV and no spin. For each face the learned potential PET-MAD proposed structures, from a basin-hopping search of the registry and the outermost atoms' places, at one orientation of the electrode. Where it found several low ones, they were ranked by three DFT steps each, in a film of 4 cation planes whose middle was held as in the bulk. The whole stack's atoms and its third cell vector were then relaxed in r²SCAN+rVV10, with PET-MAD proposing the steps. Every other method is a single point on that structure. A barrier is the distance from the Fermi level to the film's band edge, extrapolated to its outermost cations along the straight line of the electrostatic potential at its middle's atoms, whose slope is the field. In a polar (001) fluorite that line is fitted with a tail from each face, which falls to 31% a plane, so its field is the one that the middle would have without the faces' distortions. r²SCAN+rVV10's edges are those of a crystal that repeats the film's middle, on a Γ-centred mesh and without spin–orbit coupling. Each other method's edges are those, moved by its difference from r²SCAN+rVV10 in the bulk. r²SCAN+rVV10, PBEsol, LDA and RPBE, whose gaps are too small, are each self-consistent in the whole stack, as is TASK, whose gap is wider. The values with HSE06's edges keep r²SCAN+rVV10's potential and Fermi level in the stack. The polarisation is the Berry phase of the crystal that repeats the middle, and the displacement field adds the electrons' response to the film's field, by PBEsol's optical permittivity. A layer's offset is null where it lacks a fifth or more of the bulk's anions. A contact is a pair within 1.2 times the sum of its covalent radii, and isn't a bond where anions lie between two metals.", "known_errors": "These ideal interfaces miss our marks against measured ones, which are rough, oxidised and full of defects. Our 52 barriers with HSE06's edges are a mean of 0.6 eV (28%) off, counting three that we couldn't calculate as wholly wrong, and their changes between electrodes 0.47 eV (94%), with 71% of signs right. In GaN the Fermi level always came out too near the valence band, by up to 1.2 eV. In our own tests, HSE06 in the whole stack differed from its edges alone by a mean of 0.15 eV, and by up to 0.7 (25%). An electrode twice as thick moved two stacks' barriers by up to 0.07 eV (3%), and Quantum ESPRESSO matched VASP's PBEsol barriers to a mean of 0.01 eV (under 1%). The barriers' changes on switching also miss our mark. Eight are a mean of 0.7 eV (130%) from measured ones, which is worse than guessing no change. SrRuO₃'s screening length on BaTiO₃ is 2.1 and 3.4 times two measured ones. An electrode twice as thick moved two stacks' changes by 0.05 eV (14 and 10%). The four built-in voltages that we checked against measurements were a mean of 1.3 V (about 190%) off, and two had the wrong sign. These energies have no measured values to be checked against. Faces of nearly the same energy can have very different barriers, and the search can miss a lower one. Between HfO₂, Hf₀.₅Zr₀.₅O₂ and ZrO₂ on one electrode, beyond the usual shift between those films, 30% of the barriers differed by over 0.25 eV (14% of their mean), and the worst by 2.5 eV, which can reverse the change on switching. So such a difference may come from the face that was found, and not from the film or electrode.", "numerical_checks": {"polarised_upwards": "The relaxation took 4 DFT points, and left a largest force of 0.029 eV/Å. A single point with spin ended with no moment over 0.05 µB. A finer k-mesh moves PBEsol's barriers by up to 0.006 eV (0.2% of its gap), and the voltage across the film from -0.489 to -0.486 V (by 1%).", "polarised_downwards": "The relaxation took 7 DFT points, and left a largest force of 0.016 eV/Å. A single point with spin ended with no moment over 0.05 µB. A finer k-mesh moves PBEsol's barriers by up to 0.007 eV (0.2% of its gap), and the voltage across the film from -0.939 to -0.927 V (by 1%)."}, "the_film's_bulk": {"lattice": "stress-free", "atoms_in_its_cell": 12, "that_cell's_r²SCAN+rVV10_edges_A": [5.245, 5.035, 5.057], "angles_deg": [90.0, 90.0, 90.0], "gaps_eV": {"r²SCAN+rVV10": 4.59, "PBEsol": 4.03, "LDA": 3.97, "RPBE": 4.14, "TASK": 5.33, "HSE06": 5.75}, "the_polar_phase's_r²SCAN+rVV10_polarisation_across_the_film_uC_per_cm2": 31.9, "its_PBEsol_optical_permittivity": 5.31}, "the_electrodes": {"crystal": "hcp Ru", "face": "Ru(0001)", "r²SCAN+rVV10_bulk_a_b_c_A": [2.699, 2.699, 4.255], "principal_strains_to_fit_the_film_percent": [2.6, -0.1], "atomic_planes": 6, "atoms_in_its_first_plane": {"Ru": 7}}, "on_switching": {"about": "Each polarity has its own lowest interfaces, so these include any change in their bonding or registry, which a real electrode may not follow. The effective screening length is ε₀ times the barrier's change over the displacement field's, and is negative where that bonding outweighs the imperfect screening.", "the_bottom_electrode": {"electron_barrier_with_the_polarisation_pointing_away_less_towards_it_eV": {"r²SCAN+rVV10": -0.25, "PBEsol": -0.22, "LDA": -0.22, "RPBE": -0.22, "TASK": -0.26, "the_methods_agree_in_sign": "yes", "PBEsol_on_a_finer_k-mesh": -0.22}, "r²SCAN+rVV10_effective_screening_length_A": -0.031}, "the_top_electrode": {"electron_barrier_with_the_polarisation_pointing_away_less_towards_it_eV": {"r²SCAN+rVV10": -0.24, "PBEsol": -0.23, "LDA": -0.22, "RPBE": -0.24, "TASK": -0.27, "the_methods_agree_in_sign": "yes", "PBEsol_on_a_finer_k-mesh": -0.22}, "r²SCAN+rVV10_effective_screening_length_A": -0.03}, "built-in_voltage_as_the_top's_electron_barrier_less_the_bottom's_interpolated_to_no_displacement_field_V": {"r²SCAN+rVV10": -0.72, "PBEsol": -0.64, "LDA": -0.64, "RPBE": -0.66, "TASK": -0.81, "the_methods_agree_in_sign": "yes"}, "mean_of_the_two_electron_barriers_upwards_less_downwards_eV": {"r²SCAN+rVV10": 0.0, "PBEsol": 0.0, "LDA": 0.0, "RPBE": 0.01, "TASK": 0.0, "the_methods_agree_in_sign": "too close to tell"}, "energy_polarised_upwards_less_downwards_J_per_m2": {"r²SCAN+rVV10": 0.22, "PBEsol": 0.19, "LDA": 0.19, "RPBE": 0.15, "the_methods_agree_in_sign": "yes", "PBEsol_on_a_finer_k-mesh": 0.19}, "r²SCAN+rVV10_voltage_on_the_top_electrode_that_would_make_both_equally_stable_to_first_order_V": -0.31}, "what_the_change_does": {"about": "These are against the same capacitor with no change. The changed face was searched afresh, so they include any change in its reconstruction or registry, which can outweigh a small change's own effect.", "without_the_change": "It stays polar, with 109% of the bulk's polarisation across its middle.", "polarised_upwards": {"outcome": "It stays polar, with 82% of the bulk's polarisation across its middle, though at a face it became distorted.", "shift_of_the_top's_electron_barrier_eV": {"r²SCAN+rVV10": -0.81, "PBEsol": -0.73, "LDA": -0.72, "RPBE": -0.73, "TASK": -0.91, "the_methods_agree_in_sign": "yes"}}, "polarised_downwards": {"outcome": "It stays polar, with 136% of the bulk's polarisation across its middle.", "shift_of_the_top's_electron_barrier_eV": {"r²SCAN+rVV10": -0.85, "PBEsol": -0.77, "LDA": -0.76, "RPBE": -0.78, "TASK": -0.96, "the_methods_agree_in_sign": "yes"}}}, "polarised_upwards": {"outcome": "It stays polar, with 82% of the bulk's polarisation across its middle, though at a face it became distorted.", "between_the_outermost_cation_planes_A": 14.79, "barriers_at_the_bottom_and_top_eV": {"HSE06's edges on r²SCAN+rVV10's line-up": {"for_electrons": [2.18, 1.63], "for_holes": [3.57, 4.12]}, "r²SCAN+rVV10": {"for_electrons": [1.76, 1.21], "for_holes": [2.83, 3.38]}, "PBEsol": {"for_electrons": [1.5, 1.02], "for_holes": [2.52, 3.01]}, "LDA": {"for_electrons": [1.45, 0.97], "for_holes": [2.52, 3.0]}, "RPBE": {"for_electrons": [1.58, 1.08], "for_holes": [2.56, 3.05]}, "TASK": {"for_electrons": [2.12, 1.49], "for_holes": [3.2, 3.83]}, "PBEsol_on_a_finer_k-mesh": {"for_electrons": [1.5, 1.01], "for_holes": [2.52, 3.01]}}, "upward_field_in_the_film_MV_per_cm": {"r²SCAN+rVV10": -3.7, "PBEsol": -3.3, "LDA": -3.3, "RPBE": -3.4, "TASK": -4.3}, "r²SCAN+rVV10_in_the_middle": {"upward_polarisation_of_its_structure_at_no_field_uC_per_cm2": 26.3, "upward_displacement_field_uC_per_cm2": 24.5, "strain_across_the_film_percent": 0.1}, "r²SCAN+rVV10_cation_planes_from_the_bottom": {"height_A": [0.0, 2.97, 5.92, 8.87, 11.83, 14.79], "cations'_offset_above_their_layer's_anions_A": [0.12, 0.15, 0.14, 0.14, 0.14, 0.09], "that_offset_in_the_bulk_A": [0.17, 0.17, 0.17, 0.17, 0.17, 0.17], "states_at_the_Fermi_level_per_eV_and_cation": [0.088, 0.0052, 0.00029, 0.00038, 0.0084, 0.15], "nearest_phase_of_each_layer": ["polar upwards", "polar upwards", "polar upwards", "polar upwards", "polar upwards", "distorted"], "cations'_mean_Bader_charge_e": [2.56, 2.67, 2.67, 2.67, 2.67, 2.35]}, "r²SCAN+rVV10_interfaces": {"bottom": {"outermost_cations_to_the_electrode's_first_plane_A": 2.86, "that_plane's_buckling_A": 0.15, "outermost_non-metals'_heights_beyond_those_cations_A": {"O": [0.69, 0.75, 0.79, 0.94]}, "contacts_from_the_film_to_the_electrode": [{"pair": "O–Ru", "per_nm2": 11.0, "shortest_and_mean_A": [1.99, 2.19]}, {"pair": "Zr–Ru", "per_nm2": 17.7, "shortest_and_mean_A": [2.91, 3.41]}, {"pair": "Hf–Ru", "per_nm2": 15.5, "shortest_and_mean_A": [2.99, 3.41]}], "Bader_charge_of_the_electrode's_nearer_half_e_per_nm2": 1.17, "outermost_non-metals'_mean_Bader_charges_e": {"O": -1.24}, "search": "Of 192 structures relaxed on PET-MAD, no other was distinct and low enough to try in DFT."}, "top": {"outermost_cations_to_the_electrode's_first_plane_A": 2.74, "that_plane's_buckling_A": 0.54, "outermost_non-metals'_heights_beyond_those_cations_A": {"O": [0.18, 0.42, 1.05, 1.24]}, "contacts_from_the_film_to_the_electrode": [{"pair": "O–Nb", "per_nm2": 17.7, "shortest_and_mean_A": [2.13, 2.28]}, {"pair": "Zr–Nb", "per_nm2": 19.9, "shortest_and_mean_A": [2.94, 3.4]}, {"pair": "Hf–Nb", "per_nm2": 17.7, "shortest_and_mean_A": [3.0, 3.35]}], "Bader_charge_of_the_electrode's_nearer_half_e_per_nm2": 2.1, "outermost_non-metals'_mean_Bader_charges_e": {"O": -1.37}, "search": "PET-MAD relaxed 192 structures, and DFT tried 4. In J/m² over the chosen one they had 0.00, 0.14, 0.24, 0.21 in r²SCAN+rVV10, roughly, and 0.00, 0.17, 0.20, 0.26 on PET-MAD."}}, "r²SCAN+rVV10_structure": {"formula": "O48Hf12Zr12Nb7Ru35", "cell_A": [[-3.486, 6.227, 0.0], [-7.27, 0.0, 0.0], [-1.263, 2.363, 31.095]], "only_these_atoms_are_printed": "those from 0.7 Å inside the outermost cations' planes to 3.7 Å outside", "atoms_x_y_z_A": "Ru -5.79 2.96 -2.93; Ru -7.83 4.71 -2.91; Ru -3.78 1.17 -2.89; Ru -6.30 0.39 -2.86; Ru -1.16 2.01 -2.85; Ru -3.25 3.84 -2.81; Ru -5.32 5.60 -2.78; O -7.82 4.45 -0.94; O -1.10 1.62 -0.79; O -5.66 1.07 -0.75; O -3.30 4.18 -0.69; O -5.47 5.34 -0.40; Zr -5.21 3.18 -0.09; Hf -3.54 6.18 -0.09; Zr -7.35 6.22 -0.04; Hf -8.96 3.23 0.21; O -3.54 2.01 0.57; O -5.05 5.49 14.13; Hf -6.69 4.31 14.63; Zr -3.29 4.33 14.74; Zr -1.04 1.31 14.89; Hf -4.88 1.33 14.91; O -8.62 3.59 14.97; O -6.60 0.09 15.21; O -5.03 3.47 15.84; O -2.95 1.60 16.03; Nb -8.28 4.13 17.25; Nb -10.13 6.07 17.32; Nb -3.55 3.14 17.58; Nb -5.42 4.92 17.58; Nb -6.17 2.44 17.60; Nb -4.01 0.37 17.62; Nb -1.50 1.44 17.79"}}, "polarised_downwards": {"outcome": "It stays polar, with 136% of the bulk's polarisation across its middle.", "between_the_outermost_cation_planes_A": 14.7, "barriers_at_the_bottom_and_top_eV": {"HSE06's edges on r²SCAN+rVV10's line-up": {"for_electrons": [2.43, 1.39], "for_holes": [3.33, 4.37]}, "r²SCAN+rVV10": {"for_electrons": [2.01, 0.97], "for_holes": [2.59, 3.63]}, "PBEsol": {"for_electrons": [1.73, 0.79], "for_holes": [2.31, 3.24]}, "LDA": {"for_electrons": [1.67, 0.74], "for_holes": [2.31, 3.24]}, "RPBE": {"for_electrons": [1.8, 0.84], "for_holes": [2.35, 3.31]}, "TASK": {"for_electrons": [2.38, 1.22], "for_holes": [2.95, 4.11]}, "PBEsol_on_a_finer_k-mesh": {"for_electrons": [1.72, 0.79], "for_holes": [2.31, 3.24]}}, "upward_field_in_the_film_MV_per_cm": {"r²SCAN+rVV10": -7.1, "PBEsol": -6.4, "LDA": -6.3, "RPBE": -6.5, "TASK": -7.9}, "r²SCAN+rVV10_in_the_middle": {"upward_polarisation_of_its_structure_at_no_field_uC_per_cm2": -43.4, "upward_displacement_field_uC_per_cm2": -46.8, "strain_across_the_film_percent": -0.2}, "r²SCAN+rVV10_cation_planes_from_the_bottom": {"height_A": [0.0, 2.92, 5.87, 8.81, 11.76, 14.7], "cations'_offset_above_their_layer's_anions_A": [-0.27, -0.22, -0.22, -0.22, -0.22, -0.26], "that_offset_in_the_bulk_A": [-0.17, -0.17, -0.17, -0.17, -0.17, -0.17], "states_at_the_Fermi_level_per_eV_and_cation": [0.14, 0.0069, 0.00037, 0.00034, 0.0061, 0.11], "nearest_phase_of_each_layer": ["polar downwards, but distorted", "polar downwards", "polar downwards", "polar downwards", "polar downwards", "polar downwards"], "cations'_mean_Bader_charge_e": [2.5, 2.67, 2.67, 2.67, 2.67, 2.46]}, "r²SCAN+rVV10_interfaces": {"bottom": {"outermost_cations_to_the_electrode's_first_plane_A": 2.75, "that_plane's_buckling_A": 0.15, "outermost_non-metals'_heights_beyond_those_cations_A": {"O": [-0.42, 0.62, 0.68, 0.75]}, "contacts_from_the_film_to_the_electrode": [{"pair": "O–Ru", "per_nm2": 6.6, "shortest_and_mean_A": [2.03, 2.09]}, {"pair": "Zr–Ru", "per_nm2": 17.7, "shortest_and_mean_A": [2.92, 3.37]}, {"pair": "Hf–Ru", "per_nm2": 13.3, "shortest_and_mean_A": [2.93, 3.24]}], "Bader_charge_of_the_electrode's_nearer_half_e_per_nm2": -0.96, "outermost_non-metals'_mean_Bader_charges_e": {"O": -1.27}, "search": "PET-MAD relaxed 192 structures, and DFT tried 4. In J/m² over the chosen one they had 0.00, 0.05, 0.06, 0.30 in r²SCAN+rVV10, roughly, and 0.00, 0.02, 0.09, 0.31 on PET-MAD."}, "top": {"outermost_cations_to_the_electrode's_first_plane_A": 2.87, "that_plane's_buckling_A": 0.43, "outermost_non-metals'_heights_beyond_those_cations_A": {"O": [0.53, 1.01, 1.18, 1.3]}, "contacts_from_the_film_to_the_electrode": [{"pair": "O–Nb", "per_nm2": 22.1, "shortest_and_mean_A": [2.18, 2.31]}, {"pair": "Zr–Nb", "per_nm2": 17.7, "shortest_and_mean_A": [3.06, 3.45]}, {"pair": "Hf–Nb", "per_nm2": 15.5, "shortest_and_mean_A": [3.08, 3.36]}], "Bader_charge_of_the_electrode's_nearer_half_e_per_nm2": 3.92, "outermost_non-metals'_mean_Bader_charges_e": {"O": -1.37}, "search": "PET-MAD relaxed 192 structures, and DFT tried 4. In J/m² over the chosen one they had 0.00, 0.02, 0.10, 0.00 in r²SCAN+rVV10, roughly, and -0.07, -0.06, -0.03, 0.00 on PET-MAD."}}, "r²SCAN+rVV10_structure": {"formula": "O48Hf12Zr12Ru35Nb7", "cell_A": [[-3.486, 6.227, 0.0], [-7.27, 0.0, 0.0], [-1.341, 2.176, 31.002]], "only_these_atoms_are_printed": "those from 0.7 Å inside the outermost cations' planes to 3.7 Å outside", "atoms_x_y_z_A": "Ru -8.18 2.20 -2.82; Ru -6.08 0.43 -2.78; Ru -5.50 3.03 -2.77; Ru -2.88 3.92 -2.76; Ru -3.43 1.33 -2.73; Ru -7.62 4.87 -2.71; Ru -4.81 5.85 -2.67; O -5.67 2.90 -0.75; O -7.75 4.52 -0.68; O -4.19 6.18 -0.62; Hf -5.82 4.91 -0.08; Zr -9.65 4.98 -0.06; Zr -7.49 2.03 0.01; Hf -3.97 2.01 0.12; O -2.09 2.74 0.42; O -5.69 0.79 0.58; O -7.33 4.31 14.18; Hf -1.78 3.07 14.52; Zr -5.53 3.16 14.66; Zr -3.33 0.08 14.71; Hf -7.14 0.18 14.92; O -5.19 1.04 15.02; O -5.03 5.12 15.23; O -7.41 2.21 15.71; O -9.57 4.61 15.89; O -2.81 1.77 16.00; Nb -5.28 4.98 17.39; Nb -7.82 4.08 17.42; Nb -3.29 3.27 17.54; Nb -5.99 2.23 17.56; Nb -1.25 1.39 17.58; Nb -3.84 0.65 17.67; Nb -9.84 5.74 17.82"}}, "run_times": ["r²SCAN+rVV10 relaxation of the film's bulk crystal in VASP (12 atoms): 830 s on 32 vCPUs (AMD EPYC).", "r²SCAN+rVV10, PBEsol, LDA, RPBE, TASK band edges of the film's bulk crystal in VASP (12 atoms): 117 s on 32 vCPUs (AMD EPYC).", "HSE06 band edges of the film's bulk crystal in VASP (12 atoms): 3,415 s on 32 vCPUs (AMD EPYC).", "r²SCAN+rVV10 Berry phases and PBEsol optical permittivity of the film's bulk crystal in VASP (12 atoms): 938 s on 32 vCPUs (AMD EPYC).", "r²SCAN+rVV10 relaxation of an electrode's bulk crystal in VASP (2 atoms): 217 s on 16 vCPUs (AMD EPYC).", "search for an interface's structure with the learned potential PET-MAD, 4 runs (78 atoms): 348 to 415 s each on 32 vCPUs (AMD EPYC, Intel Xeon).", "first relaxation of a capacitor with the learned potential PET-MAD, 15 runs (90 to 114 atoms): 12 to 27 s each on 8 vCPUs (AMD EPYC, Intel Xeon).", "r²SCAN+rVV10 relaxation of a capacitor in VASP, with steps from PET-MAD, 16 runs (90 to 114 atoms): 1,007 to 3,501 s each on 32 vCPUs (AMD EPYC, Intel Xeon).", "r²SCAN+rVV10 single point of a capacitor in VASP, with Bader charges by critic2, 3 runs (114 atoms): 701 to 1,077 s each on 32 vCPUs (AMD EPYC, Intel Xeon).", "PBEsol, LDA, RPBE single points of a capacitor in VASP, 3 runs (114 atoms): 815 to 1,138 s each on 32 vCPUs (AMD EPYC, Intel Xeon).", "PBEsol single point of a capacitor in VASP, 3 runs (114 atoms): 973 to 1,480 s each on 32 vCPUs (AMD EPYC).", "r²SCAN+rVV10 single point of a capacitor with spin in VASP, 3 runs (114 atoms): 1,720 to 3,170 s each on 32 vCPUs (AMD EPYC, Intel Xeon).", "TASK single point of a capacitor in VASP, 3 runs (114 atoms): 727 to 993 s each on 32 vCPUs (AMD EPYC, Intel Xeon).", "r²SCAN+rVV10 band edges and Berry phase of a crystal that repeats the film's middle in VASP, 3 runs (12 atoms): 73 to 111 s each on 32 vCPUs (AMD EPYC, Intel Xeon)."]}